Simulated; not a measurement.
{"formula": "Cs2ZnGeTe4", "space_group": "I-42m", "property": "relaxed structure and formation energy", "method": {"name": "r²SCAN+rVV10", "program": "dft"}, "notes": ["A learned potential took the relaxation's first steps, and DFT finished it. No distortion of lower symmetry was looked for, except any that an order of spins or orbitals brings, so the crystal may be unstable against one.", "The values with spin–orbit coupling rest on a further run, with no atom moved. All the others leave it out.", "The hull is built from a list of measured and predicted phases of these elements, in the same method. Most of those were relaxed by a learned potential and then loosely by DFT, which in a few left the potential's cell as it was.", "The formation energy is relative to bcc Cs, hcp Zn, diamond Ge and trigonal Te.", "Our list of phases has no other structure of this formula, so none was compared.", "Without spin–orbit coupling, a narrow gap in r²SCAN+rVV10 of a compound of Sb, Te, Hg or Tl can be too wide as well as too narrow.", "With spin–orbit coupling a gap in r²SCAN+rVV10 is usually too narrow, so it needn't be nearer the real one than the gap without."], "structure": {"cell": {"a": 9.017, "c": 7.157}, "sites": [["Cs", "4c", 0, 0.5, 0], ["Zn", "2a", 0, 0, 0], ["Ge", "2b", 0, 0, 0.5], ["Te", "8i", 0.1543, 0.1543, 0.2592]], "relaxed_in": "r²SCAN+rVV10", "before_relaxation": {"source": "a calculated one from the Alexandria database", "space_group": "I-42m", "cell": {"a": 9.245, "c": 7.298}, "sites": [["Cs", "4c", 0, 0.5, 0], ["Zn", "2a", 0, 0, 0], ["Ge", "2b", 0, 0, 0.5], ["Te", "8i", 0.1517, 0.1517, 0.2601]]}}, "values": {"formation_energy_eV_per_atom": -0.736, "energy_above_hull_meV_per_atom": 13, "cohesive_energy_eV_per_atom": 2.9, "band_gap_eV": 0.87, "gap_is_direct": false, "least_direct_gap_eV": 1.34, "density_g_per_cm3": 5.22, "volume_Å3_per_atom": 36.37, "magnetic_order": "none", "formation_energy_with_spin_orbit_eV_per_atom": -0.733, "band_gap_with_spin_orbit_eV": 0.61, "least_direct_gap_with_spin_orbit_eV": 1.32, "dimensions_of_bonding": 3, "is_polar": false, "nearest_neighbours_Å": {"Ge–Te": 2.62, "Zn–Te": 2.7, "Cs–Cs": 3.58}, "neighbours": {"Cs": "2 Cs at 3.58 Å and 8 Te (4 at 3.82 and 4 at 3.89 Å)", "Zn": "4 Te at 2.70 Å [ZnTe₄ tetrahedron, angles 93 to 118°]", "Ge": "4 Te at 2.62 Å [GeTe₄ tetrahedron, angles 98 to 116°]", "Te": "1 Ge at 2.62 Å, 1 Zn at 2.70 Å (Ge–Te–Zn 85°) and 4 Cs (2 at 3.82 and 2 at 3.89 Å)"}, "shortest_distances_of_other_pairs_Å": {"Zn–Ge": 3.58}, "lowest_mixture_of_other_formulas": [{"formula": "Cs2ZnGe3Te8", "space_group": "P2_12_12_1", "share_of_atoms": 0.35, "formation_energy_eV_per_atom": -0.489}, {"formula": "Cs2Zn3Te4", "space_group": "Ibam", "share_of_atoms": 0.3, "formation_energy_eV_per_atom": -0.86, "structure_is_by_analogy": true}, {"formula": "Cs3GeTe3", "space_group": "C2/c", "share_of_atoms": 0.233, "formation_energy_eV_per_atom": -1.011, "structure_is_from": "the Materials Project"}, {"formula": "Cs2GeTe4", "space_group": "Pnma", "share_of_atoms": 0.117, "formation_energy_eV_per_atom": -0.727, "structure_is_from": "the Materials Project"}], "energy_above_that_mixture_meV_per_atom": 13}, "notes_on_the_results": {"notes": ["Through its 4 Te, Zn shares edges with 2 Ge. Through its 4 Te, Ge shares edges with 2 Zn. That count leaves out Cs.", "No moments survive from a start with parallel spins.", "The band gap is indirect, from Γ to the zone-boundary point k = (1, 0, 0). The least direct gap lies at the zone-boundary point k = (1, 0, 0). Here k is in the reciprocal axes of the conventional cell."], "on_the_method": {"known_error": "On compounds with a large volume per atom in our tests, it missed measured formation enthalpies by 0.06 eV per atom and volumes by 1.7% on average. Its competing phases and elements may have used any of our builds. Put on one zero, their energies agreed within 0.13 meV per atom in nine of ten, but about one magnetic run in fifty ended in another state."}}, "run_times": {"relaxation_and_ground_state": ["The learned potential PET-MAD, first guess at the structure, which DFT may not use (8 atoms): 14 s on 4 vCPUs (AMD EPYC).", "r²SCAN+rVV10 single point, 3 runs (8 atoms): from 8 s (45 k-points) to 23 s (32 k-points, spin-polarised) on 4 vCPUs (Intel Xeon), summing to 51 s.", "r²SCAN+rVV10 relaxation (8 atoms, 4×4×4 k-mesh, 6 steps): 37 s on 4 vCPUs (Intel Xeon).", "r²SCAN+rVV10 relaxation (8 atoms, 160 k-points, 2 steps): 7 s on 16 vCPUs (AMD EPYC).", "r²SCAN+rVV10 single point with band energies, 2 runs (8 atoms, 96 k-points): 17 s (bands at 6 k-points) and 38 s (bands at 50 k-points) on 4 vCPUs (Intel Xeon).", "r²SCAN+rVV10+SOC single point with band energies, 2 runs (8 atoms, 45 k-points): 11 s (bands at 10 k-points) and 11 s (with a search for the band edges over many further k-points) on 16 vCPUs (Intel Xeon).", "Together these used 18 vCPU-minutes."]}}